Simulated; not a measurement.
{"film": "amorphous In–Ga–Zn oxide (In:Ga:Zn = 10:1:1)", "defect": "one added H", "method": "Plane-wave PAW DFT in VASP 6.6.1, with the potentials In_d, Ga_d_GW, Zn, O and H, at 450 eV, in a periodic amorphous cell of about 72 metal atoms, made self-consistent at the one k-point (¼, ¼, ¼). Each run begins with a rough one in PBEsol, which in a charged cell gives a BRMIX warning, as it starts from neutral atoms. Every run is a single point at a structure that r²SCAN relaxed in our DFT code, in a cell that a learned potential had quenched. A defect's structure is a minimum from a search about one site. It needn't be the lowest there, nor its charge the stable one. The cell has one defect for about 100 O, and a uniform background cancels any charge. Its O are matched to the perfect film's by the least movement, which also names any vacant site, and a distance from the defect is from the nearest of that site and its H. r²SCAN and LAK are meta-GGAs, and HSE06 is a screened hybrid. A shift is a core electron's binding energy, as XPS sees it, less its element's mean in the perfect cell. An initial-state shift has no hole, and is that of the depth of r²SCAN's 1s level, for the metals too. A shift with the hole comes from the cost in total energy of taking an electron from one atom's O 1s, In 3d, Ga 2p or Zn 2p shell and out of the cell, while the valence electrons relax, without spin, and the atoms and the other core electrons are held. That cost less the 1s level's depth is set against its mean over eight O, or two atoms of that metal, drawn at random from the perfect cell, and the difference is added to the initial-state shift. A defect's cell is aligned with the perfect one on the levels of the half of the atoms that lie furthest from the defect. The atoms described are any hydroxyl's O, the nearest metal to any H on metal and, where electrons are trapped, the nearby metal or pair of metals whose spheres gain most s electrons in r²SCAN. Beside an H, those must also match the metals that hold the electrons in our DFT code. If that leaves no O or no metal, the most changed one is added, which is that within 4 Å whose 1s level the defect moves most, up or down. In, Ga and Zn count as bonded to O within 2.65, 2.35 and 2.5 Å, and to H within 2.45, 2.2 and 2.25, and H to O within 1.3.", "film's_making": "The film is modelled by 7 cubic, periodic and stoichiometric cells of 177 atoms, with no surface and no hydrogen of their own. A learned potential cooled each from a melt, at 30 K/ps from 1,900 to 700 K, at no pressure. Most compositions were cooled more slowly, but those like this one then tend to crystallise. 1 more of this film's cells was dropped for beginning to crystallise. r²SCAN relaxed the cells to zero pressure, though a cube keeps a shear stress of about 1 GPa, and aged them: it put a vacancy (neutral, and +2) or a proton at each O, or a hydride beside each metal atom, relaxed, undid that and relaxed again, and kept any form that was over 0.04 eV lower with no O–O or metal–metal bond. A wider search can still find lower ones. A sputtered or ALD film isn't made so, and its structure may differ.", "known_errors": "An initial-state shift can have the wrong sign beside a defect: in our first 450 or so defects, r²SCAN's hole added 0.4 to 1.0 eV at a hydroxyl, and took 0.3 to 1.0 eV from a metal with trapped electrons, 0.2 ± 0.1 from a hydride's metal and 0.1 ± 0.2 from an O beside a vacancy. Beside a charged defect that was alone, with no free carriers, the shifts would be roughly 0.2 eV higher for each positive charge and lower for each negative one, which can be 100% of them, and that isn't added. The few drawn atoms leave the zero of the shifts with a hole unsure by about 0.04 eV, or 8% of a shift of 0.5 eV. In five defects' cells, a cutoff of 600 eV or four k-points moved r²SCAN's shifts by at most 0.01 eV, or 2% of their mean size. Between gases, such shifts were within about 5% of those of PySCF with all electrons, though each metal had only two or three gases. No larger cell was tried, and no second code has repeated a film.", "lab_check": "Against hydroxyls' measured O 1s shifts in eight crystalline hydroxides and oxyhydroxides, r²SCAN's were 14% (0.16 eV) off on average, mostly too small, which passes our bar of 25%. LAK's and HSE06's were 12% off. In amorphous InGaZnO₄, ZnGa₂O₄ and ZnAl₂O₄, seven separations of O 1s from a metal's line, less the same in that metal's own oxide, were 92% (0.23 eV) off in r²SCAN, which misses that bar, though the sources themselves scatter by 0.1 to 0.3 eV. The shifts of metal–metal bonds in GaSe and InSe had the right sign and were 33% too small, but are too few for a test. No shift at a vacancy or a hydride was checked.", "series": "XPS shifts: added H atoms in amorphous In–Ga–Zn oxide (In:Ga:Zn = 10:1:1)", "cell": {"name": "cell 4, site 170", "atoms_with_no_defect": "In60 Ga6 Zn6 O105", "side_Å": 13.36, "film's_density_g/cm³": 6.57}, "charge": "−1", "hydrogen_is": "H on metal", "atoms_within_4_Å_of_the_defect_or_described_below,_by_their_numbers_in_this_cell,_xyz_in_Å": "H 177: 0.00 0.00 0.00; In 5: -1.39 0.26 1.05; In 57: 1.78 0.89 0.73; O 154: 2.52 0.45 -1.22; O 161: -0.02 -0.69 -2.77; O 159: 2.23 -1.12 1.43; O 127: -0.97 -1.63 2.21; Ga 60: 1.69 -0.82 -2.23; O 78: 0.73 0.79 2.79; O 143: -2.83 0.74 -0.63; O 170: 1.21 2.77 0.21; O 168: 0.15 -3.17 -0.15; O 144: -1.59 2.20 1.77; O 77: -0.48 2.27 -2.27; In 43: 2.13 -2.85 0.27; In 13: 0.95 -1.39 3.24; In 42: -3.01 -0.84 -2.00; O 134: -3.22 0.06 2.15; In 39: -0.54 3.79 0.82; Zn 67: -0.55 -3.53 1.60; O 145: 2.46 -2.48 -1.86", "about_this_form": ["This form came from a search for H on metal, which usually isn't the lowest at this charge: in r²SCAN a hydroxyl beside a metal–metal bond is often lower."], "atoms": [{"line": "O 1s of atom 77", "is": "the most changed O within 4 Å", "neighbours_(and_how_many_O_each_metal_has)": "In at 2.03 Å (6 O), In at 2.04 Å (6 O), In at 2.05 Å (6 O)", "from_the_defect_Å": 3.25, "in_the_perfect_film": "In at 2.04 Å (5 O), In at 2.08 Å (6 O), In at 2.09 Å (5 O)", "moved_from_there_Å": 0.87, "initial-state_shift_in_r²SCAN_eV": -1.07, "of_which_the_change_from_the_perfect_film_eV": -0.72, "shift_with_the_hole_eV": {"r²SCAN": -0.83, "LAK": -0.87, "HSE06": -0.86}}, {"line": "In 3d of atom 5", "is": "the nearest metal to an H on metal", "neighbours": "O at 2.08, 2.14, 2.26 and 2.26 Å; H at 1.76 Å; nearest metal In at 3.26 Å", "from_the_defect_Å": 1.76, "in_the_perfect_film": "O at 2.10, 2.14, 2.15, 2.24, 2.27 and 2.52 Å; nearest metal In at 3.14 Å", "moved_from_there_Å": 0.53, "initial-state_shift_in_r²SCAN_eV": 0.36, "of_which_the_change_from_the_perfect_film_eV": 0.18, "shift_with_the_hole_eV": {"r²SCAN": 0.18, "LAK": 0.2, "HSE06": 0.18}}], "other_atoms_within_4_Å": {"columns": "the atom (and its neighbours), its distance from the defect in Å, its initial-state shift in r²SCAN, and the change in that from the perfect film, in eV", "rows": ["In 57 (5 O and 1 H, was 5 O) 2.13 -0.47 -0.36", "O 154 (In2Ga) 2.84 -0.63 -0.33", "O 161 (In2Ga) 2.86 -0.38 -0.16", "O 159 (In4) 2.87 0.04 0.05", "O 127 (In3Zn) 2.91 0.26 -0.10", "Ga 60 (4 O) 2.92 -0.24 -0.12", "O 78 (In4) 2.99 -0.35 0.04", "O 143 (In4) 2.99 0.40 -0.11", "O 170 (In3) 3.03 -0.79 -0.64", "O 168 (In2Zn) 3.17 -0.40 -0.17", "O 144 (In3Zn) 3.24 -0.26 0.26", "In 43 (5 O) 3.56 0.17 0.07", "In 13 (6 O) 3.65 -0.06 0.08", "In 42 (5 O) 3.71 0.09 0.05", "O 134 (In3Zn) 3.87 0.10 0.16", "In 39 (6 O) 3.92 -0.46 -0.35", "Zn 67 (4 O) 3.92 -0.04 -0.04", "O 145 (In2GaZn) 3.96 0.12 -0.08"]}, "initial-state_shifts_in_r²SCAN_of_the_cell's_105_O": {"mean_change_from_the_perfect_film_of_the_12_within_4_Å_eV": -0.15, "greatest_eV": {"here": 0.93, "at_the_same_sites_in_the_perfect_film": 0.85}, "number_over_+0.8_eV": {"here": 1, "at_the_same_sites_in_the_perfect_film": 1}}, "rough_addition_to_the_shifts_beside_the_defect_if_it_were_alone,_with_no_background_or_free_carriers,_as_a_point_charge_in_the_film's_calculated_static_permittivity_eV": -0.17, "mean_seconds_for_one_hole_on_16_vCPUs,_with_the_last_two_starting_from_r²SCAN's_orbitals": {"the start in PBEsol": 246, "r²SCAN": 392, "LAK": 440, "HSE06": 2974}, "run_times": ["r²SCAN ground state, with core levels and field gradients, in VASP, 2 runs (177 to 178 atoms): 661 to 662 s each on 16 vCPUs (Intel Xeon).", "single points with a core hole in r²SCAN, then LAK, then HSE06, in VASP, 2 runs (178 atoms): 4,007 to 4,103 s each on 16 vCPUs (AMD EPYC, Intel Xeon).", "LAK ground state, with core levels and field gradients, in VASP (178 atoms): 722 s on 16 vCPUs (Intel Xeon).", "HSE06 ground state, with core levels and field gradients, in VASP (178 atoms): 3,259 s on 16 vCPUs (AMD EPYC)."]}